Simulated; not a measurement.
{"defect": "interstitial F", "stack": "monoclinic HfO₂(010) between TiN(001) electrodes with 7.5 more O per nm²", "series": ["Interstitial F, in a stack of monoclinic HfO₂(010) between TiN(001) electrodes with 7.5 more O per nm², by its depth", "Interstitial F inside the electrode, for monoclinic HfO₂ between electrodes, by the electrode"], "model": "The clean cell has 304 atoms and an area of 107 Å², with sides of 10.6 and 10.7 Å. It repeats the electrode and the oxide with no vacuum, so it's a shorted capacitor with two interfaces, whose outer planes of metal are 21.9 Å apart. The electrode is 5 atomic planes of rock-salt TiN(001). It's strained by +2.5% and −3.0% in the plane, to fit the oxide, which has r²SCAN's lattice. The oxide has 8 O atoms beyond its formula for each interface. From interface 1 to 2, its planes of 8 cations have 16, 16, 16, 16, 16, 16, 16 and 16 O atoms before, between and after them. The learned potential PET-MAD annealed its faces from 2200 K, with springs that kept the electrode whole and the layers from mixing. r²SCAN took the lowest of 3 such stacks, tried 14 local disturbances on it (none of the last round lowered it by over 0.06 eV), and relaxed its atoms and period. It is one model, and a real interface has many structures.", "method": "Plane-wave PAW DFT, with waves that fade out about a cutoff of 510 eV and end at 561, a shifted 2×2×1 k-mesh and 0.2 eV of Gaussian smearing, extrapolated to none. The meta-GGA r²SCAN relaxed all the atoms. The screened hybrid HSE06, the meta-GGA LAK and the GGA PBEsol are single points on its structures. Each functional's last run had a search for lower electronic states, and a free spin unless a note says otherwise. A hybrid gives the oxide the widest gap of these, and is the least suited to the metal. The learned potential PET-MAD tried it in 14 voids of this region, and relaxed 50 more starts around the best. r²SCAN relaxed 4 of the resulting forms. Before r²SCAN's lowest form was chosen, another learned potential relaxed 64 distortions of the best so far, and r²SCAN relaxed 3 of the new forms that it gave. The lattice is the clean stack's. Every formation energy includes r²SCAN's step to a 4×4×1 mesh, which is +0.09 eV. The oxide's band edges are its bulk's in the same functional, lined up by the potential at its inner atoms. The cell is neutral, so any charge on the defect comes from the electrodes, whose Fermi level sets it. Every value is for this cell's 9.4 × 10¹³ defects per cm², with no correction to a lone defect. Inside the oxide that density favours smaller charges, lowers a positive defect's levels and raises a negative one's. No value has vibrations or temperature.", "known_errors": "Against 10 measured barriers for electrons, in stacks with stoichiometric interfaces, HSE06 was 1.34 eV off on average (42% of their size), mostly too low. That failed our check, as it did no better between like cases than predicting no change. Against 8 measured barriers for electrons, in stacks with oxidised interfaces, HSE06 was 0.80 eV off on average (25% of their size), mostly too low. That failed our check, as it did no better between like cases than predicting no change. A defect's shift of the barrier had the measured sign in 9 of 9 cases in HSE06, as a median over sites, though 7 of those medians were under 0.1 eV. No formation energy or size of a shift was checked. Where this model's barriers differ from a real gate's, a defect inside the oxide can take another charge there, and its energy differs by about its charge times that. In r²SCAN, doubling the cell's area (at one k-point) lowered the formation energies of charged defects inside the oxide by 0.07 to 0.21 eV in HfO₂ (four cases, averaging 3.5% of their mean size) and by 0.4 to 0.5 eV in SiO₂ (three, 23%). It moved two in amorphous Al₂O₃ by −0.1 and +0.7 eV, the second of which had rebuilt the small cell's glass, and two at an interface by up to 0.06 eV. A harder search, from other random starts, agreed within 0.02 eV in 22 of 23 sampled cases, and lowered one O vacancy in a glass by 1.4 eV (23%). Both used only PET-MAD. Further starts from another learned potential lowered 5 of 50 cases by over 0.1 eV, by a median of 0.4 eV (19%) and up to 4.8, and the method says whether this case had those. No search annealed, so a lower form can still be missed, above all in a glass.", "notes": ["In r²SCAN the bonding also changed over 5 Å from the defect (Ti119–O289 and N108–Ti119), which is particular to this model, and the bands' shifts include that dipole."], "conventions": "A formation energy exchanges atoms with F₂ molecules. Edges and peaks count from the Fermi level, and the near atoms' places from the defect, with z rising through the oxide from interface 1 to 2. The barrier runs from the Fermi level to the oxide's conduction edge. The bands' shift fades towards a far electrode because the two are shorted. The barrier's shift follows that of the bands back to the nearer interface, and a positive one raises the electrode's effective work function.", "formation_energy_eV": {"HSE06": -1.1, "LAK": -1.12, "r²SCAN": -1.2, "PBEsol": -1.25}, "electron_barrier_of_the_clean_interface_eV": {"HSE06": 2.23, "LAK": 2.04, "r²SCAN": 1.93, "PBEsol": 1.67}, "shift_of_that_barrier_eV": {"HSE06": 0.06, "LAK": 0.02, "r²SCAN": 0.02, "PBEsol": 0.02}, "agreement_of_the_functionals": {"formation_energy": "the same sign in all, with a spread of 0.15 eV, or 13% of its mean size", "shift_of_the_barrier": "within 0.02 eV of zero in some, with a spread of 0.04 eV"}, "relaxed_structure": {"r²SCAN": {"bonds_angstrom": {"F305": {"Ti63": 2.23, "Ti91": 2.25, "Ti85": 2.27, "Ti84": 2.34, "Ti92": 2.35}}, "new_bonds_between_host_atoms_angstrom": {"N79–N107": 1.41, "N79–Ti112": 2.02, "N99–Ti103": 2.43, "N100–Ti103": 2.23, "Ti111–O121": 2.16, "Ti119–O289": 2.29}, "broken_bonds_angstrom": {"Ti63–N79": 4.79, "N79–Ti84": 4.48, "N79–Ti85": 3.24, "N79–Ti91": 3.75, "N100–Ti112": 3.11, "N106–Ti111": 2.93, "N107–Ti111": 3.15, "N108–Ti119": 2.89, "Ti118–O293": 2.76}, "largest_move_of_a_host_atom_angstrom": {"within 5 Å": 2.72, "beyond": 0.69}, "near_atoms_angstrom": {"F305": [0.0, 0.0, 0.0], "Ti63": [-0.01, 0.0, -2.23], "Ti91": [2.2, -0.46, 0.19], "Ti85": [-2.21, 0.5, 0.17], "Ti84": [0.31, 2.31, 0.16], "Ti92": [-0.33, -2.28, 0.45], "N79": [-0.75, -1.5, 2.25], "N80": [-2.33, -1.62, -0.03], "N78": [2.32, 1.65, 0.02], "N52": [-2.03, 0.44, -2.05], "N58": [2.03, -0.4, -2.08], "N59": [-0.32, -2.06, -2.1], "N51": [0.31, 2.1, -2.08], "N99": [0.28, 2.12, 2.08], "N88": [1.7, -2.48, 0.0], "N106": [2.17, -0.42, 2.13], "N73": [-1.73, 2.55, 0.0]}}}, "other_minima_without_the_electronic_search": {"r²SCAN": [{"eV_higher": 0.25, "bonded_to": "four Ti"}, {"eV_higher": 0.29, "bonded_to": "five Ti"}, {"eV_higher": 0.6, "bonded_to": "five Ti"}, {"eV_higher": 0.65, "bonded_to": "five Ti"}, {"eV_higher": 1.7, "bonded_to": "three Ti"}, {"eV_higher": 1.75, "bonded_to": "three Ti"}]}, "electrons": {"HSE06": {"oxide_edges_nearest_the_defect_in_the_clean_stack_eV": {"valence": -3.45, "conduction": 2.23}, "bader_charges": {"F305": -0.89, "Ti63": 1.96, "Ti91": 2.0, "Ti85": 2.0, "Ti84": 1.99, "Ti92": 2.0}, "their_changes_from_the_clean_stack": {"Ti63": 0.01, "Ti91": -0.01, "Ti85": -0.03, "Ti84": -0.01, "Ti92": -0.04}, "spin_on_the_near_atoms_muB": 0.01, "shift_of_the_oxide's_bands_eV_by_distance_from_that_interface": {"4 Å": 0.02, "8 Å": 0.04, "11 Å": 0.03, "14 Å": 0.02, "17 Å": 0.01}}, "LAK": {"oxide_edges_nearest_the_defect_in_the_clean_stack_eV": {"valence": -2.76, "conduction": 2.04}, "bader_charges": {"F305": -0.88, "Ti63": 1.98, "Ti91": 2.0, "Ti85": 2.0, "Ti84": 2.0, "Ti92": 2.01}, "their_changes_from_the_clean_stack": {"Ti63": 0.01, "Ti91": -0.02, "Ti85": -0.03, "Ti84": -0.02, "Ti92": -0.04}, "spin_on_the_near_atoms_muB": 0.0, "shift_of_the_oxide's_bands_eV_by_distance_from_that_interface": {"4 Å": -0.01, "8 Å": 0.02, "11 Å": 0.01, "14 Å": 0.01, "17 Å": 0.01}}, "r²SCAN": {"oxide_edges_nearest_the_defect_in_the_clean_stack_eV": {"valence": -2.65, "conduction": 1.93}, "bader_charges": {"F305": -0.88, "Ti63": 1.91, "Ti91": 1.94, "Ti85": 1.94, "Ti84": 1.94, "Ti92": 1.95}, "their_changes_from_the_clean_stack": {"Ti63": 0.01, "Ti91": -0.01, "Ti85": -0.03, "Ti84": -0.02, "Ti92": -0.04}, "spin_on_the_near_atoms_muB": 0.0, "shift_of_the_oxide's_bands_eV_by_distance_from_that_interface": {"4 Å": -0.01, "8 Å": 0.02, "11 Å": 0.01, "14 Å": 0.01, "17 Å": 0.01}}, "PBEsol": {"oxide_edges_nearest_the_defect_in_the_clean_stack_eV": {"valence": -2.3, "conduction": 1.67}, "bader_charges": {"F305": -0.85, "Ti63": 1.81, "Ti91": 1.84, "Ti85": 1.84, "Ti84": 1.83, "Ti92": 1.85}, "their_changes_from_the_clean_stack": {"Ti63": 0.01, "Ti91": -0.01, "Ti85": -0.02, "Ti84": -0.01, "Ti92": -0.03}, "spin_on_the_near_atoms_muB": 0.0, "shift_of_the_oxide's_bands_eV_by_distance_from_that_interface": {"4 Å": -0.02, "8 Å": 0.02, "11 Å": 0.01, "14 Å": 0.01, "17 Å": 0.01}}}, "run_times": ["survey of an interstitial's places with the learned potential PET-MAD (305 atoms): 240 s on 16 vCPUs (AMD EPYC).", "search of the defect's forms with the learned potential PET-MAD (305 atoms): 1,151 s on 16 vCPUs (AMD EPYC).", "relaxation with r²SCAN, 9 runs (304 to 305 atoms): 142 to 1,263 s each on 16 vCPUs (AMD EPYC, Intel Xeon, Intel Xeon 6975P-C, Intel Xeon Platinum 8488C).", "single point with r²SCAN, 4 runs (304 to 305 atoms): 328 to 1,916 s each on 32 vCPUs (AMD EPYC, AMD EPYC 9755).", "relaxations with a learned potential, and not DFT (305 atoms): 12 s on one shared H100.", "single point with HSE06 (304 atoms): 545 s on one H200.", "run in the DFT code that needed a larger machine (305 atoms): 2,451 s on 60 vCPUs (AMD EPYC).", "single point with HSE06 (305 atoms): 801 s on one H100.", "single point with LAK, 2 runs (304 to 305 atoms): 719 to 2,500 s each on 32 vCPUs (AMD EPYC, AMD EPYC 9755).", "single point with PBEsol, 2 runs (304 to 305 atoms): 434 to 1,639 s each on 32 vCPUs (AMD EPYC, AMD EPYC 9755)."]}